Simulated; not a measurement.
{"formula": "CoTe2I", "space_group": "P-1", "property": "magnetic ground state among collinear orders", "method": {"name": "r²SCAN+rVV10", "program": "dft", "known_error": "On metals of V to Ni other than oxides and halides in our tests, it told rightly whether a magnet has a net moment or is an antiferromagnet in 82 of 96, made strong magnets' net moments 14% too large on average, and gave moments to 13 of 22 that have no magnetic order. Its competing phases and elements may have used any of our builds. Put on one zero, their energies agreed within 0.13 meV per atom in nine of ten, but about one magnetic run in fifty ended in another state."}, "notes": ["The values leave out spin–orbit coupling."], "caution": "Some of these results are doubtful; see the notes after them.", "values": {"magnetic_order": "none", "kind_of_order_is_decided_in_this_method": true, "net_moment_μB_per_formula_unit": 0.0}, "structure": {"cell": {"a": 3.843, "b": 6.724, "c": 8.603, "alpha": 80.4, "beta": 84.17, "gamma": 72.86}, "sites": [["Co", "2i", 0.1898, 0.1865, 0.3449], ["Te", "2i", 0.1766, 0.0787, 0.6376], ["Te", "2i", 0.4455, 0.5513, 0.6564], ["I", "2i", 0.2354, 0.2409, 0.039]], "relaxed_in": "r²SCAN+rVV10", "starting_structure": "a calculated one from the Alexandria database"}, "ground_state": {"method": "r²SCAN+rVV10", "program": "dft", "energy_above_hull_meV_per_atom": 52}, "notes_on_the_results": {"notes": ["The crystal's relaxation moved far from the starting structure.", "No lower state came from starting with parallel or opposed spins."]}}